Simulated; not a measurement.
{"formula": "Cu3TiS4", "space_group": "I-42m", "property": "magnetic ground state among collinear orders", "method": {"name": "r²SCAN", "program": "dft", "known_error": "On metals with no moment on V to Ni or in an f shell in our tests, it told rightly whether a magnet has a net moment or is an antiferromagnet in 4 of 7, gave moments to 7 of 18 that have no magnetic order, and made weak magnets' moments several times too large. Its competing phases and elements may have used any of our builds. Put on one zero, their energies agreed within 0.13 meV per atom in nine of ten, but about one magnetic run in fifty ended in another state."}, "notes": ["The moments are spins alone, and a site's is that within a sphere whose radius is about 0.4 of its atom's shortest bond.", "A label such as Cu1 counts that element's sites, in the structure's order."], "caution": "Some of these results are doubtful; see the notes after them.", "structure": {"cell": {"a": 5.278, "c": 10.569}, "sites": [["Cu", "2a", 0, 0, 0], ["Cu", "4d", 0, 0.5, 0.25], ["Ti", "2b", 0, 0, 0.5], ["S", "8i", 0.2503, 0.2503, 0.3747]], "relaxed_in": "r²SCAN", "starting_structure": "a calculated one from the Alexandria database"}, "values": {"magnetic_order": "ferromagnetic", "kind_of_order_is_decided_in_this_method": true, "net_moment_μB_per_formula_unit": 0.89, "magnetisation_T": 0.07, "site_moments_μB": {"Cu1": 0.16, "Cu2": 0.17, "S": 0.07}, "spin_polarisation_at_fermi_level_percent": -58, "list_of_orders": [{"order": "parallel spins", "energy_meV_per_magnetic_atom": 0}, {"order": "no moments", "energy_meV_per_magnetic_atom": 6.1}]}, "ground_state": {"method": "r²SCAN", "program": "dft", "energy_above_hull_meV_per_atom": 30}, "notes_on_the_results": {"notes": ["By their coarse meshes of k-points, the list's energies can be several meV off.", "The polarisation is averaged over about 0.1 eV, and is negative since it favours the minority spin.", "Another structure of this formula, one from Alexandria in space group P-43m, lies 9 meV per atom below the crystal.", "DFT often gives a metal weak moments that the real one lacks, so this one's may not be real.", "This is the lowest state found from ten collinear starts. The list's distances and energies, per Cu, are from rougher runs with fewer k-points, on the structure relaxed from parallel spins. With the full k-points, and relaxed only where that promised a gain, the best other state lies 5.8 meV per Cu higher.", "It isn't a half-metal: the majority spin has a gap of 1.16 eV, but the Fermi level lies 0.06 eV below it."]}}